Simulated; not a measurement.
{"material": "amorphous SiO₂/largely crystalline HfO₂ with an oxide layer of 75% Zr and 25% Nb", "family": "dipole layers between amorphous silica and largely crystalline hafnia", "design": {"dopant": "Nb", "codopant": "Zr", "share": 75}, "added_cations_1e14_per_cm2": {"Nb": 1.81, "Zr": 5.44}, "method": "Learned potentials made this structure. NEP89 quenched the two films, and PET-MAD relaxed them, and then, with every mass set to 25 u, melted the middle of the stack at 5000 K, held it at 3200 K for 4.5 ps, cooled it to 1400 K in 9 ps and then to 100 K, and relaxed it. r²SCAN at 500 eV (PAW, Γ point, dipole correction) then relaxed it for up to 12 steps, towards 0.12 eV/Å. Atoms tagged 0 stayed where the potentials put them, and those tagged 2 moved as one body. The undoped stacks' and crystalline oxides' values were calculated beforehand in the DFT code, with the same PAW files. A threshold shift is the vacuum step of a blank, which is the same stack with a layer of HfO₂, less this stack's.", "check_against_measurements": "This method missed its check: for six elements, differences between mean shifts were 0.32 V off, where 0.25 was allowed and predicting no change gives 0.44. That supports a large change's direction, and not its size. The other quantities are unchecked. No measured shift was compared for Nb. No measured shift was compared for Zr.", "limits": "There is no silicon channel, gate metal or fixed charge, and the layer was put at the interface by hand. The potentials have no explicit long-range electrostatics. PET-MAD's energies favour large dipoles more than r²SCAN's do, so it probably exaggerates differences between layers. The slab's free faces can set its gap. The melt's height is fixed by an assumed volume for each oxide, which the added thickness mostly repeats.", "note": "This is one small glass. Its step scatters from glass to glass by 0.6 to 1.2 V, depending on the layer, so only the mean of many is a prediction. A state's shares are as the DFT code divides it among the atoms, and another division would give other shares.", "zero_of_the_shifts": "The blank only adds HfO₂ to HfO₂, which should shift nothing, yet its vacuum step lies 0.26 ± 0.05 V from that of the stack with no layer, for an unknown cause. So the zero of these shifts is unsure by about that much, and those from the blank were mostly more negative than the measured ones. This layer's mean shift is negative from the blank and positive from the stack with no layer, so the calculation doesn't show which way it moves a threshold.", "threshold_shift_of_all_cells_V": {"mean": -0.087, "standard_error": 0.065, "cells": 128, "mean_from_the_stack_with_no_layer": 0.178}, "r2SCAN": {"vacuum_step_hafnia_less_silica_eV": -1.624, "slab_gap_eV": 2.855, "highest_filled_state_shares": {"Si": 0.02, "O": 0.95, "Hf": 0.01, "Zr": 0.02, "Nb": 0.0}, "lowest_empty_state_shares": {"Si": 0.0, "O": 0.32, "Hf": 0.06, "Zr": 0.0, "Nb": 0.61}, "threshold_shift_V": 1.003, "largest_force_left_eV_per_angstrom": 0.057, "dopants": {"Nb": {"effective_coordination_number": 4.96, "oxygen_bond_angstrom": 1.918, "share_of_its_oxygens_on_Si": 0.1, "share_of_its_oxygens_on_Hf": 0.7}, "Zr": {"effective_coordination_number": 4.76, "oxygen_bond_angstrom": 2.047, "share_of_its_oxygens_on_Si": 0.35, "share_of_its_oxygens_on_Hf": 0.57}}, "Si_O_Si_bridges": 43, "oxygens_on_one_Si": 10, "O_O_bonds": 0}, "structure_from_the_learned_potentials": {"cell_angstrom": [10.5, 10.5, 30.0], "elements": "Si O O Si Si O O O O Si O O O Si O Si O Si O O O O Si O Si Si Si Si O O Si O O O Si Si Si Si O O O O Si O O O Si O O O O O O O O Si O O O O O O O O O Si O Si O Si O Si O O O Hf O O Hf O Hf Hf Hf O O Hf Hf O Hf O O O Hf O Hf O O O O O Hf Hf O O Hf O Hf O O O O O O Hf Hf O O Hf O O O O O Hf O Hf O O O Hf O Hf O O O Hf Hf O O Hf O O O O O Zr O O Zr Zr O O O O O Zr O Nb O O Zr Nb Zr O O O O O O", "tags": "0111101011101010110111000111001100110100100001010011111111011110001000012122112121212112222112111121222122111121111221221211222222122112121121211111111111111111111111111", "positions_angstrom": [[6.169, 8.598, 8.795], [6.492, 3.616, 14.112], [9.862, 3.099, 10.133], [10.022, 9.963, 11.12], [7.431, 5.741, 11.863], [3.147, 6.063, 7.036], [2.813, 5.346, 11.431], [7.966, 6.501, 6.292], [5.526, 8.181, 10.255], [7.088, 7.954, 13.996], [8.504, 4.566, 11.761], [3.481, 0.656, 8.455], [6.02, 4.98, 11.799], [1.668, 5.991, 7.726], [6.202, 8.818, 12.892], [1.436, 3.488, 6.426], [1.145, 10.046, 11.118], [2.392, 0.598, 13.952], [7.749, 8.847, 8.986], [8.488, 2.732, 16.748], [4.926, 1.063, 10.494], [1.728, 7.622, 11.645], [9.06, 3.06, 6.772], [9.16, 4.525, 7.416], [2.323, 1.757, 8.643], [9.989, 4.173, 11.334], [5.444, 4.004, 12.981], [1.656, 6.273, 10.759], [2.502, 4.258, 5.413], [5.231, 5.897, 5.636], [8.611, 7.705, 9.748], [7.678, 6.766, 10.658], [0.892, 1.212, 9.164], [1.892, 6.64, 9.205], [5.018, 8.401, 11.791], [10.012, 3.719, 14.224], [6.396, 6.218, 6.779], [2.196, 9.143, 11.948], [6.425, 4.864, 7.717], [9.197, 1.808, 7.806], [7.468, 6.581, 13.235], [5.918, 7.503, 7.635], [6.14, 3.351, 7.14], [2.119, 2.193, 7.09], [5.834, 2.175, 8.209], [2.883, 2.558, 10.019], [3.899, 4.96, 6.063], [3.75, 9.389, 11.552], [10.445, 3.09, 5.832], [4.702, 3.563, 6.39], [8.894, 4.811, 14.637], [2.749, 1.31, 12.476], [0.252, 5.496, 10.815], [0.171, 3.706, 12.728], [4.352, 7.135, 12.554], [3.752, 1.918, 11.299], [4.703, 2.863, 12.162], [9.232, 0.52, 10.167], [7.493, 2.953, 6.257], [4.254, 4.837, 13.729], [9.508, 10.223, 12.612], [9.708, 8.448, 10.636], [1.012, 0.884, 14.801], [9.209, 6.753, 8.623], [0.376, 6.528, 6.805], [5.028, 0.92, 8.874], [6.392, 7.498, 15.439], [9.854, 1.72, 9.288], [5.696, 10.062, 8.374], [9.309, 6.097, 7.175], [1.32, 4.409, 7.786], [3.381, 5.884, 12.865], [7.38, 10.087, 22.769], [5.641, 8.728, 20.922], [2.127, 2.352, 24.534], [5.631, 3.723, 23.059], [2.327, 4.731, 17.13], [0.487, 6.977, 16.12], [3.882, 6.307, 24.162], [0.68, 0.569, 18.888], [2.13, 3.722, 23.062], [5.475, 9.884, 19.069], [9.13, 8.973, 23.062], [3.656, 8.706, 18.951], [5.633, 5.161, 24.585], [7.455, 1.89, 20.478], [0.367, 7.185, 20.445], [7.379, 7.561, 22.578], [0.382, 6.308, 24.162], [0.377, 7.56, 22.577], [9.13, 7.603, 24.535], [3.685, 0.654, 18.866], [2.3, 4.767, 19.118], [5.632, 10.412, 24.585], [0.285, 2.178, 16.584], [9.549, 0.38, 16.81], [7.497, 0.378, 14.974], [6.167, 7.981, 18.58], [2.127, 7.602, 24.537], [9.028, 8.686, 20.635], [2.129, 8.972, 23.063], [7.382, 6.308, 24.161], [3.875, 7.56, 22.578], [3.633, 0.892, 14.952], [0.38, 1.059, 24.16], [0.38, 10.086, 22.771], [0.366, 2.087, 20.376], [3.384, 7.006, 16.171], [2.159, 0.862, 20.845], [0.429, 5.687, 19.005], [0.376, 2.31, 22.575], [5.854, 2.492, 16.545], [9.212, 3.41, 20.882], [9.102, 4.688, 19.134], [7.33, 7.295, 20.426], [9.13, 10.411, 24.585], [3.874, 2.31, 22.576], [5.685, 4.626, 19.317], [0.382, 4.837, 22.772], [2.131, 10.41, 24.586], [2.085, 3.431, 20.751], [5.628, 2.353, 24.531], [4.049, 5.967, 18.835], [3.984, 7.301, 20.479], [2.133, 5.16, 24.587], [3.881, 1.059, 24.16], [9.128, 2.353, 24.531], [3.881, 4.836, 22.772], [5.628, 7.603, 24.533], [9.131, 3.724, 23.059], [7.314, 3.238, 19.061], [7.381, 1.06, 24.158], [3.88, 10.086, 22.772], [9.469, 2.208, 14.502], [5.419, 10.464, 17.119], [5.63, 8.974, 23.061], [3.904, 2.075, 20.473], [7.376, 2.312, 22.575], [5.593, 6.114, 20.838], [9.439, 9.877, 18.854], [9.132, 5.162, 24.585], [2.237, 6.224, 20.625], [7.381, 4.839, 22.769], [0.695, 8.636, 19.015], [2.147, 1.947, 17.052], [7.304, 1.025, 16.771], [0.695, 3.884, 15.369], [5.869, 5.145, 17.077], [9.396, 0.155, 14.498], [9.017, 7.118, 16.254], [2.138, 9.519, 13.529], [7.35, 5.742, 19.186], [8.812, 8.291, 17.755], [9.221, 0.875, 20.449], [9.148, 6.155, 20.692], [4.067, 1.524, 16.768], [7.457, 0.204, 18.788], [1.929, 5.896, 15.751], [5.634, 0.911, 20.493], [5.558, 3.404, 20.975], [5.203, 6.983, 17.022], [2.154, 9.94, 19.516], [7.32, 4.09, 15.895], [8.551, 8.459, 14.61], [2.113, 6.086, 13.864], [3.995, 3.343, 18.906], [2.188, 8.737, 21.006], [0.079, 3.116, 18.6], [8.655, 5.382, 17.137]]}, "structure_after_r2SCAN": {"cell_angstrom": [10.5, 10.5, 30.0], "elements": "Si O O Si Si O O O O Si O O O Si O Si O Si O O O O Si O Si Si Si Si O O Si O O O Si Si Si Si O O O O Si O O O Si O O O O O O O O Si O O O O O O O O O Si O Si O Si O Si O O O Hf O O Hf O Hf Hf Hf O O Hf Hf O Hf O O O Hf O Hf O O O O O Hf Hf O O Hf O Hf O O O O O O Hf Hf O O Hf O O O O O Hf O Hf O O O Hf O Hf O O O Hf Hf O O Hf O O O O O Zr O O Zr Zr O O O O O Zr O Nb O O Zr Nb Zr O O O O O O", "tags": "0111101011101010110111000111001100110100100001010011111111011110001000012122112121212112222112111121222122111121111221221211222222122112121121211111111111111111111111111", "positions_angstrom": [[6.169, 8.598, 8.795], [6.493, 3.675, 13.98], [9.837, 3.096, 10.116], [9.959, 9.943, 11.058], [7.33, 5.722, 11.751], [3.147, 6.063, 7.036], [2.753, 5.322, 11.386], [7.966, 6.501, 6.292], [5.476, 8.194, 10.225], [7.052, 8.005, 13.853], [8.411, 4.551, 11.676], [3.481, 0.656, 8.455], [5.91, 4.976, 11.696], [1.668, 5.991, 7.726], [6.119, 8.881, 12.819], [1.436, 3.488, 6.426], [1.077, 9.991, 11.007], [2.316, 0.599, 13.864], [7.749, 8.847, 8.986], [8.475, 2.844, 16.617], [4.907, 1.064, 10.494], [1.656, 7.598, 11.631], [9.06, 3.06, 6.772], [9.16, 4.525, 7.416], [2.323, 1.757, 8.643], [9.916, 4.21, 11.273], [5.383, 4.017, 12.909], [1.595, 6.262, 10.734], [2.502, 4.258, 5.413], [5.231, 5.897, 5.636], [8.564, 7.675, 9.736], [7.558, 6.697, 10.509], [0.892, 1.212, 9.164], [1.892, 6.64, 9.205], [4.942, 8.425, 11.736], [9.955, 3.823, 14.136], [6.396, 6.218, 6.779], [2.109, 9.126, 11.887], [6.425, 4.864, 7.717], [9.197, 1.808, 7.806], [7.396, 6.636, 13.076], [5.918, 7.503, 7.635], [6.14, 3.351, 7.14], [2.119, 2.193, 7.09], [5.834, 2.175, 8.209], [2.882, 2.586, 9.989], [3.899, 4.96, 6.063], [3.659, 9.384, 11.499], [10.445, 3.09, 5.832], [4.702, 3.563, 6.39], [8.834, 4.924, 14.499], [2.647, 1.301, 12.388], [0.167, 5.533, 10.746], [0.137, 3.799, 12.658], [4.305, 7.145, 12.503], [3.709, 1.91, 11.267], [4.619, 2.834, 12.189], [9.195, 0.488, 10.085], [7.493, 2.953, 6.257], [4.206, 4.856, 13.676], [9.488, 10.325, 12.532], [9.585, 8.402, 10.724], [0.963, 0.929, 14.739], [9.209, 6.753, 8.623], [0.376, 6.528, 6.805], [5.028, 0.92, 8.874], [6.432, 7.508, 15.316], [9.854, 1.72, 9.288], [5.696, 10.062, 8.374], [9.309, 6.097, 7.175], [1.32, 4.409, 7.786], [3.338, 5.889, 12.794], [7.359, 10.146, 22.535], [5.616, 8.806, 20.7], [2.105, 2.411, 24.301], [5.609, 3.782, 22.826], [2.345, 4.898, 16.926], [0.382, 7.164, 15.951], [3.861, 6.366, 23.928], [0.68, 0.689, 18.625], [2.109, 3.781, 22.828], [5.442, 9.972, 18.866], [9.108, 9.033, 22.828], [3.622, 8.798, 18.726], [5.611, 5.221, 24.352], [7.423, 1.952, 20.254], [0.344, 7.278, 20.216], [7.357, 7.621, 22.344], [0.361, 6.368, 23.928], [0.356, 7.62, 22.344], [9.108, 7.662, 24.302], [3.639, 0.751, 18.641], [2.25, 4.842, 18.905], [5.61, 10.471, 24.351], [0.284, 2.269, 16.435], [9.468, 0.455, 16.678], [7.45, 0.493, 14.849], [6.11, 8.053, 18.376], [2.106, 7.661, 24.304], [9.021, 8.758, 20.447], [2.108, 9.032, 22.83], [7.36, 6.367, 23.928], [3.853, 7.62, 22.345], [3.589, 0.853, 14.83], [0.359, 1.118, 23.926], [0.359, 10.145, 22.538], [0.348, 2.167, 20.164], [3.316, 7.217, 15.981], [2.125, 0.918, 20.638], [0.401, 5.806, 18.768], [0.355, 2.369, 22.342], [5.83, 2.608, 16.379], [9.186, 3.477, 20.655], [9.092, 4.782, 18.929], [7.312, 7.377, 20.199], [9.109, 10.471, 24.352], [3.852, 2.369, 22.342], [5.653, 4.711, 19.107], [0.36, 4.897, 22.539], [2.109, 10.47, 24.352], [2.066, 3.495, 20.543], [5.606, 2.412, 24.297], [4.018, 6.061, 18.618], [3.956, 7.38, 20.25], [2.112, 5.219, 24.353], [3.859, 1.118, 23.926], [9.106, 2.412, 24.298], [3.859, 4.896, 22.538], [5.606, 7.662, 24.3], [9.109, 3.783, 22.826], [7.267, 3.291, 18.843], [7.36, 1.119, 23.925], [3.858, 10.145, 22.538], [9.45, 2.297, 14.401], [5.421, 10.575, 16.944], [5.608, 9.033, 22.827], [3.876, 2.161, 20.247], [7.354, 2.372, 22.341], [5.563, 6.196, 20.619], [9.419, 9.976, 18.645], [9.11, 5.221, 24.352], [2.211, 6.291, 20.398], [7.36, 4.898, 22.536], [0.667, 8.744, 18.79], [2.168, 2.162, 16.853], [7.279, 1.142, 16.642], [0.612, 4.006, 15.295], [5.831, 5.245, 16.912], [9.342, 0.236, 14.402], [8.907, 7.216, 16.09], [2.015, 9.525, 13.46], [7.328, 5.804, 19.008], [8.735, 8.359, 17.625], [9.219, 0.951, 20.226], [9.136, 6.232, 20.476], [4.047, 1.638, 16.581], [7.423, 0.283, 18.64], [1.85, 6.094, 15.63], [5.586, 0.988, 20.283], [5.53, 3.471, 20.751], [5.122, 7.068, 16.853], [2.125, 10.03, 19.29], [7.284, 4.182, 15.764], [8.503, 8.556, 14.432], [2.055, 6.118, 13.765], [3.964, 3.435, 18.693], [2.154, 8.802, 20.769], [0.12, 3.248, 18.418], [8.618, 5.477, 16.974]]}, "run_times": ["melt and quench of 2 cells with the learned potential PET-MAD, 64 runs (169 atoms): 2,537 to 5,374 s each on 4 vCPUs (AMD EPYC, Intel Xeon).", "r²SCAN relaxation, 128 runs (169 atoms): 93 to 1,081 s each on 16 vCPUs (AMD EPYC, Intel Xeon).", "HSE06 single point, 4 runs (169 atoms): 486 to 819 s each on 16 vCPUs (AMD EPYC, Intel Xeon)."]}